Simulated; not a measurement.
{"material": "SrHfO₃/PbZr₀.₇₅Hf₀.₂₅O₃ on PbZr₀.₇₅Hf₀.₂₅O₃(001)", "family": "junctions of perovskite oxides", "design": {"substrate": "PbZr0.75Hf0.25O3", "face": "001", "first": "SrHfO3", "second": "PbZr0.75Hf0.25O3"}, "junction": "SrHfO₃/PbZr₀.₇₅Hf₀.₂₅O₃ on PbZr₀.₇₅Hf₀.₂₅O₃(001)", "structure": "perovskite", "substrate": "PbZr₀.₇₅Hf₀.₂₅O₃", "face": "(001)", "method": {"program": "dft", "version": "0.2.0 for most permittivities and relaxations of superlattices", "settings": "PAW at 520 eV. Each layer is relaxed in r²SCAN as a strained bulk crystal. Its band edges are those of a dielectric-dependent hybrid, which is PBE0 with its share of exact exchange set once to the inverse of the layer's electronic permittivity in r²SCAN. r²SCAN adds the shifts from a finer k-mesh and from spin–orbit coupling. The potentials at the atoms of an r²SCAN superlattice line up the two layers, whose middles are held while the interfaces relax, and the barriers are the mean of its two interfaces'."}, "check_against_measurements": {"summary": "The barrier for holes was compared with five measured junctions (Schafranek et al., 2011; Treske et al., 2015; Baniecki et al., 2017; Kim et al., 2019; Hoffmann et al., 2026), which are too few for a verdict. Two of the five are photoemission values that their authors think 0.3 and 0.4 eV too small, and two more junctions were left out since laboratories disagree. Its mean error was 0.58 eV in a value, more than the measured values' mean size of 0.34 eV, and 0.43 eV in a change between two junctions, which beats predicting no change (0.73 eV) only through one of the five. Two barriers calculated as 1.1 eV were measured as 0.16 and 0.30 eV, and one calculated as −0.54 eV as 0.15 eV. HSE06, which hadn't been chosen beforehand, did better on the same five, with 0.37 eV in a value and 0.16 eV in a change. The barrier for electrons did worse than predicting no change, with a mean error of 1.2 eV on six junctions, whose values were derived from valence offsets and gaps, or from tunnelling fits that their authors call underestimates (Kim et al., 2017 and 2019; Cho et al., 2021). Alloys and the gaps are unchecked.", "properties": {"barrier for holes": {"bar": "missed, with too few cases, an error in a change of 0.43 eV, against a bar of 0.35 and 0.73 for predicting no change, and an error in a value of 0.58 eV, against a bar of 0.17", "least_change_taken_as_resolved": "0.75 eV"}}, "failed": {"barrier for electrons": "an error in a change of 0.83 eV, against a bar of 0.13 and 0.27 for predicting no change"}}, "warnings": "An alloy is one small ordered cell, the interfaces are undoped, and the atoms don't vibrate. Whether a layer could be grown, or would relax its strain, separate or take another structure, is untested. Each bulk layer keeps a centre of inversion, so a ferroelectric is calculated unpolarised. The superlattice's free planes can polarise. In five junctions with a titanate, barring their moves in the plane changed the r²SCAN line-up by up to 0.05 eV. Relaxed in the DFT code's r²SCAN, eleven alloys' lattice constants lay from 0.1% below to 0.8% above the interpolated ones, so an alloy's strains can be out by that much. Two B cations in equal amounts are in rock-salt order, whose gap may be far from a random alloy's. The layers share an AO plane at one interface and a BO₂ plane at the other, and the barriers are the mean of the two. Those planes leave no charge even where the cations' valences differ, so any electron gas is left out.", "definitions": "The barrier for electrons is the second layer's conduction edge less the first's, and that for holes is the first's valence edge less the second's. Of the four methods, the last is the result, and the only one that the check against measurements speaks of. The substrate only sets the lattice in the plane. Strain is positive under tension, against a lattice that in an alloy is interpolated linearly between calculated ones.", "barriers_from_the_first_layer_into_the_second_eV": {"r²SCAN": {"electrons": -0.962, "holes": -0.661}, "HSE06": {"electrons": -1.15, "holes": -0.943}, "dielectric-dependent hybrid": {"electrons": -1.374, "holes": -1.305}, "that hybrid with spin–orbit coupling": {"electrons": -1.653, "holes": -1.236}}, "calculated_alignment": "straddling (type I)", "layers": [{"material": "SrHfO₃", "is_an_ordered_model_of_an_alloy": false, "strains_along_the_cell_vectors_in_the_plane_percent": [1.0, 1.0], "principal_strains_in_the_plane_percent": [1.0, 1.0], "strain_along_the_growth_percent": -0.69, "mean_bonds_A": {"Hf–O": 2.09}, "mean_B_O_B_angles_degrees": {"in the plane": 159.3, "across the plane": 156.2}, "electronic_permittivity_r2scan": 4.08, "share_of_exact_exchange": 0.245, "orbitals_of_the_edges_r2scan": {"valence": {"O 2p": 0.981, "Hf 5p": 0.008, "Hf 4f": 0.009}, "conduction": {"O 2p": 0.017, "Hf 5d": 0.964, "Sr 5s": 0.013}}, "gap_eV": {"r²SCAN": 4.756, "HSE06": 5.806, "dielectric-dependent hybrid": 6.521, "that hybrid with spin–orbit coupling": 6.388}, "structure_before_relaxing_A": {"symbols": ["O", "O", "O", "O", "O", "O", "O", "O", "O", "O", "O", "O", "Hf", "Hf", "Hf", "Hf", "Sr", "Sr", "Sr", "Sr"], "cell": [[5.838, 0.0, 0.0], [0.0, 5.838, 0.0], [0.0, 0.0, 8.125178]], "positions": [[1.31355, 1.60545, -0.203133], [4.23255, 1.31355, 0.203133], [1.60545, 4.52445, -0.203133], [4.52445, 4.23255, 0.203133], [0.291894, 0.0, 2.031294], [2.627106, 2.919, 2.031294], [1.31355, 1.60545, 4.265722], [4.23255, 1.31355, 3.859456], [1.60545, 4.52445, 4.265722], [4.52445, 4.23255, 3.859456], [-0.291894, 0.0, 6.093883], [3.210894, 2.919, 6.093883], [0.0, 0.0, 0.0], [2.919, 2.919, 0.0], [0.0, 0.0, 4.062589], [2.919, 2.919, 4.062589], [2.919, 0.0, 2.031294], [0.0, 2.919, 2.031294], [2.919, 0.0, 6.093883], [0.0, 2.919, 6.093883]]}, "structure_after_relaxing_A": {"symbols": ["O", "O", "O", "O", "O", "O", "O", "O", "O", "O", "O", "O", "Hf", "Hf", "Hf", "Hf", "Sr", "Sr", "Sr", "Sr"], "cell": [[5.838, 0.0, 0.0], [0.0, 5.838, 0.0], [0.0, 0.0, 8.117329]], "positions": [[1.302616, 1.61751, 7.813858], [4.221616, 1.30149, 0.303471], [1.616384, 4.53651, 7.813858], [4.535384, 4.22049, 0.303471], [0.419626, 0.085127, 2.029332], [2.499374, 3.004127, 2.029332], [1.302616, 1.61751, 4.362136], [4.221616, 1.30149, 3.755193], [1.616384, 4.53651, 4.362136], [4.535384, 4.22049, 3.755193], [5.418374, -0.085127, 6.087997], [3.338626, 2.833873, 6.087997], [0.0, 0.0, 0.0], [2.919, 2.919, 0.0], [0.0, 0.0, 4.058664], [2.919, 2.919, 4.058664], [2.951521, -0.139619, 2.029332], [-0.032521, 2.779381, 2.029332], [2.886479, 0.139619, 6.087997], [0.032521, 3.058619, 6.087997]]}}, {"material": "PbZr₀.₇₅Hf₀.₂₅O₃", "is_an_ordered_model_of_an_alloy": true, "strains_along_the_cell_vectors_in_the_plane_percent": [0.0, 0.0], "principal_strains_in_the_plane_percent": [0.0, 0.0], "strain_along_the_growth_percent": -0.09, "mean_bonds_A": {"Zr–O": 2.106, "Hf–O": 2.092}, "mean_B_O_B_angles_degrees": {"in the plane": 157.8, "across the plane": 157.8}, "electronic_permittivity_r2scan": 5.89, "share_of_exact_exchange": 0.17, "orbitals_of_the_edges_r2scan": {"valence": {"O 2p": 0.765, "Pb 6s": 0.226}, "conduction": {"O 2s": 0.137, "O 2p": 0.06, "Zr 4s": 0.008, "Zr 5s": 0.009, "Zr 4d": 0.117, "Hf 5d": 0.027, "Pb 6p": 0.638}}, "gap_eV": {"r²SCAN": 3.133, "HSE06": 3.714, "dielectric-dependent hybrid": 3.841, "that hybrid with spin–orbit coupling": 3.499}, "structure_before_relaxing_A": {"symbols": ["O", "O", "O", "O", "O", "O", "O", "O", "O", "O", "O", "O", "Zr", "Zr", "Zr", "Hf", "Pb", "Pb", "Pb", "Pb"], "cell": [[5.838, 0.0, 0.0], [0.0, 5.838, 0.0], [0.0, 0.0, 8.256]], "positions": [[1.31355, 1.60545, -0.206404], [4.23255, 1.31355, 0.206404], [1.60545, 4.52445, -0.206404], [4.52445, 4.23255, 0.206404], [0.291894, 0.0, 2.064], [2.627106, 2.919, 2.064], [1.31355, 1.60545, 4.334404], [4.23255, 1.31355, 3.921596], [1.60545, 4.52445, 4.334404], [4.52445, 4.23255, 3.921596], [-0.291894, 0.0, 6.192], [3.210894, 2.919, 6.192], [0.0, 0.0, 0.0], [2.919, 2.919, 0.0], [0.0, 0.0, 4.128], [2.919, 2.919, 4.128], [2.919, 0.0, 2.064], [0.0, 2.919, 2.064], [2.919, 0.0, 6.192], [0.0, 2.919, 6.192]]}, "structure_after_relaxing_A": {"symbols": ["O", "O", "O", "O", "O", "O", "O", "O", "O", "O", "O", "O", "Zr", "Zr", "Zr", "Hf", "Pb", "Pb", "Pb", "Pb"], "cell": [[5.838, 0.0, 0.0], [0.0, 5.838, 0.0], [0.001694, -0.004081, 8.248509]], "positions": [[1.256953, 1.658265, 7.944858], [4.175277, 1.258274, 0.303949], [1.664418, 4.575645, 7.94456], [4.582742, 4.175654, 0.303651], [0.40477, 0.042722, 2.062655], [2.520965, 2.962998, 2.070658], [1.293114, 1.634818, 4.42918], [4.198327, 1.290336, 3.82138], [1.641367, 4.543583, 4.427129], [4.54658, 4.199101, 3.819329], [5.434924, -0.046803, 6.185854], [3.318729, 2.870921, 6.177851], [-0.0, -0.0, -0.0], [2.919, 2.919, -0.0], [0.000847, -0.00204, 4.124254], [2.919847, 2.91696, 4.124254], [2.958554, -0.07453, 2.069628], [-0.040822, 2.847525, 2.067033], [2.88114, 0.070449, 6.178881], [0.042516, 2.986394, 6.181476]]}}], "superlattice": {"thicknesses_A": {"PbZr₀.₇₅Hf₀.₂₅O₃": 22.7, "SrHfO₃": 26.4}, "atoms_held": [1, 3, 6, 8, 11, 14, 17, 20, 23, 26, 29, 31, 34, 36, 39, 42, 45, 48, 51, 53, 56, 59, 63, 66, 70, 73, 76, 79, 82, 85, 89, 92, 95, 98, 102, 105, 108, 111, 115, 118], "structure_before_relaxing_A": {"symbols": ["O", "O", "O", "O", "O", "O", "O", "O", "O", "O", "O", "O", "O", "O", "O", "O", "O", "O", "O", "O", "O", "O", "O", "O", "O", "O", "O", "O", "O", "O", "O", "O", "O", "Zr", "Zr", "Zr", "Zr", "Zr", "Zr", "Zr", "Zr", "Hf", "Hf", "Hf", "Pb", "Pb", "Pb", "Pb", "Pb", "Pb", "Pb", "Pb", "Pb", "Pb", "Pb", "O", "O", "O", "O", "O", "O", "O", "O", "O", "O", "O", "O", "O", "O", "O", "O", "O", "O", "O", "O", "O", "O", "O", "O", "O", "O", "O", "O", "O", "O", "O", "O", "O", "O", "O", "O", "O", "O", "O", "Hf", "Hf", "Hf", "Hf", "Hf", "Hf", "Hf", "Hf", "Hf", "Hf", "Hf", "Hf", "Hf", "Sr", "Sr", "Sr", "Sr", "Sr", "Sr", "Sr", "Sr", "Sr", "Sr", "Sr", "Sr", "Sr"], "cell": [[5.838, 0.0, 0.0], [0.0, 5.838, 0.0], [0.004658, -0.011223, 49.064719]], "positions": [[1.259917, 1.651123, 48.761068], [1.256953, 1.658265, 7.944858], [1.258647, 1.654184, 16.193367], [4.176971, 1.254193, 8.552458], [4.178665, 1.250112, 16.800967], [1.667382, 4.568503, 48.76077], [1.664418, 4.575645, 7.94456], [1.666112, 4.571564, 16.193069], [4.584436, 4.171573, 8.55216], [4.58613, 4.167492, 16.800669], [0.40477, 0.042722, 2.062655], [0.406464, 0.038641, 10.311164], [0.408158, 0.03456, 18.559673], [2.520965, 2.962998, 2.070658], [2.522659, 2.958917, 10.319167], [2.524353, 2.954836, 18.567676], [1.293114, 1.634818, 4.42918], [1.294808, 1.630737, 12.677689], [1.296502, 1.626656, 20.926198], [4.198327, 1.290336, 3.82138], [4.200021, 1.286255, 12.069889], [4.201715, 1.282174, 20.318398], [1.641367, 4.543583, 4.427129], [1.643061, 4.539502, 12.675638], [1.644755, 4.535421, 20.924147], [4.54658, 4.199101, 3.819329], [4.548274, 4.19502, 12.067838], [4.549968, 4.190939, 20.316347], [5.434924, 5.791197, 6.185854], [5.436618, 5.787116, 14.434363], [3.318729, 2.870921, 6.177851], [3.320423, 2.86684, 14.42636], [3.322117, 2.862759, 22.674869], [-0.0, -0.0, 0.0], [0.001694, 5.833919, 8.248509], [0.003388, 5.829838, 16.497018], [2.920694, 2.914919, 8.248509], [2.922388, 2.910838, 16.497018], [0.000847, 5.83596, 4.124254], [0.002541, 5.831879, 12.372763], [0.004235, 5.827798, 20.621272], [2.919847, 2.91696, 4.124254], [2.921541, 2.912879, 12.372763], [2.923235, 2.908798, 20.621272], [2.958554, 5.76347, 2.069628], [2.960248, 5.759389, 10.318137], [2.961942, 5.755308, 18.566646], [5.797178, 2.847525, 2.067033], [5.798872, 2.843444, 10.315542], [5.800566, 2.839363, 18.564051], [2.88114, 0.070449, 6.178881], [2.882834, 0.066368, 14.42739], [0.042516, 2.986394, 6.181476], [0.04421, 2.982313, 14.429985], [0.045904, 2.978232, 22.678494], [1.307274, 1.606287, 24.409261], [1.307274, 1.606287, 32.52659], [1.307274, 1.606287, 40.643919], [4.226274, 1.290267, 25.016203], [4.226274, 1.290267, 33.133532], [4.226274, 1.290267, 41.250861], [4.221616, 1.30149, 0.303471], [1.621042, 4.525287, 24.409261], [1.621042, 4.525287, 32.52659], [1.621042, 4.525287, 40.643919], [4.540042, 4.209267, 25.016203], [4.540042, 4.209267, 33.133532], [4.540042, 4.209267, 41.250861], [4.535384, 4.22049, 0.303471], [0.424285, 0.073904, 26.742064], [0.424285, 0.073904, 34.859393], [0.424285, 0.073904, 42.976722], [2.504032, 2.992904, 26.742064], [2.504032, 2.992904, 34.859393], [2.504032, 2.992904, 42.976722], [1.307274, 1.606287, 29.074868], [1.307274, 1.606287, 37.192197], [1.307274, 1.606287, 45.309526], [4.226274, 1.290267, 28.467925], [4.226274, 1.290267, 36.585254], [4.226274, 1.290267, 44.702583], [1.621042, 4.525287, 29.074868], [1.621042, 4.525287, 37.192197], [1.621042, 4.525287, 45.309526], [4.540042, 4.209267, 28.467925], [4.540042, 4.209267, 36.585254], [4.540042, 4.209267, 44.702583], [5.423033, 5.74165, 22.6834], [5.423033, 5.74165, 30.800729], [5.423032, 5.74165, 38.918058], [5.423033, 5.74165, 47.035387], [3.343285, 2.82265, 30.800729], [3.343284, 2.82265, 38.918058], [3.343284, 2.82265, 47.035387], [0.004659, 5.826777, 24.712732], [0.004659, 5.826777, 32.830061], [0.004659, 5.826777, 40.94739], [2.923658, 2.907777, 24.712732], [2.923658, 2.907777, 32.830061], [2.923659, 2.907777, 40.94739], [2.919, 2.919, 0.0], [0.004659, 5.826777, 28.771396], [0.004659, 5.826777, 36.888725], [0.004659, 5.826777, 45.006054], [2.923658, 2.907777, 28.771396], [2.923659, 2.907777, 36.888725], [2.923658, 2.907777, 45.006054], [2.95618, 5.687158, 26.742064], [2.956179, 5.687158, 34.859393], [2.95618, 5.687158, 42.976722], [5.810138, 2.768158, 26.742064], [5.810138, 2.768158, 34.859393], [5.810138, 2.768158, 42.976722], [2.891138, 0.128396, 22.6834], [2.891138, 0.128396, 30.800729], [2.891138, 0.128396, 38.918058], [2.891138, 0.128396, 47.035387], [0.03718, 3.047396, 30.800729], [0.03718, 3.047396, 38.918058], [0.03718, 3.047396, 47.035387]]}, "structure_after_relaxing_A": {"symbols": ["O", "O", "O", "O", "O", "O", "O", "O", "O", "O", "O", "O", "O", "O", "O", "O", "O", "O", "O", "O", "O", "O", "O", "O", "O", "O", "O", "O", "O", "O", "O", "O", "O", "Zr", "Zr", "Zr", "Zr", "Zr", "Zr", "Zr", "Zr", "Hf", "Hf", "Hf", "Pb", "Pb", "Pb", "Pb", "Pb", "Pb", "Pb", "Pb", "Pb", "Pb", "Pb", "O", "O", "O", "O", "O", "O", "O", "O", "O", "O", "O", "O", "O", "O", "O", "O", "O", "O", "O", "O", "O", "O", "O", "O", "O", "O", "O", "O", "O", "O", "O", "O", "O", "O", "O", "O", "O", "O", "O", "Hf", "Hf", "Hf", "Hf", "Hf", "Hf", "Hf", "Hf", "Hf", "Hf", "Hf", "Hf", "Hf", "Sr", "Sr", "Sr", "Sr", "Sr", "Sr", "Sr", "Sr", "Sr", "Sr", "Sr", "Sr", "Sr"], "cell": [[5.838, 0.0, 0.0], [0.0, 5.838, 0.0], [0.004658, -0.011223, 49.064719]], "positions": [[1.332929, 1.577355, 48.714553], [1.256953, 1.658265, 7.944858], [1.247576, 1.661354, 16.193701], [4.176971, 1.254193, 8.552458], [4.178064, 1.248701, 16.78314], [1.60699, 4.484883, 48.716026], [1.664418, 4.575645, 7.94456], [1.658437, 4.565127, 16.206435], [4.584436, 4.171573, 8.55216], [4.589612, 4.162851, 16.783118], [0.288628, -0.174898, 2.060473], [0.406464, 0.038641, 10.311164], [0.367542, 0.157815, 18.564609], [2.635515, 2.762065, 2.060442], [2.522659, 2.958917, 10.319167], [2.520373, 2.794029, 18.566877], [1.361296, 1.555657, 4.425579], [1.294808, 1.630737, 12.677689], [1.320193, 1.601522, 20.943423], [4.197728, 1.27182, 3.88131], [4.200021, 1.286255, 12.069889], [4.194769, 1.27358, 20.35235], [1.57193, 4.465859, 4.428805], [1.643061, 4.539502, 12.675638], [1.658561, 4.545905, 20.911689], [4.543526, 4.182416, 3.874559], [4.548274, 4.19502, 12.067838], [4.531187, 4.209361, 20.366096], [5.431664, 5.714034, 6.189436], [5.436618, 5.787116, 14.434363], [3.321707, 2.810839, 6.180325], [3.320423, 2.86684, 14.42636], [3.275818, 2.794042, 22.666531], [0.015865, 0.052948, -0.023688], [0.001694, 5.833919, 8.248509], [0.002849, 5.810505, 16.490086], [2.920694, 2.914919, 8.248509], [2.93433, 2.933927, 16.494836], [0.006338, 5.891156, 4.139416], [0.002541, 5.831879, 12.372763], [0.016995, 5.767095, 20.631402], [2.915271, 2.966006, 4.135234], [2.921541, 2.912879, 12.372763], [2.929538, 2.938012, 20.624818], [2.987688, 6.103076, 2.060543], [2.960248, 5.759389, 10.318137], [2.986024, 5.926985, 18.591831], [5.764928, 3.193099, 2.059704], [5.798872, 2.843444, 10.315542], [5.857273, 2.709798, 18.552579], [2.888486, 0.171138, 6.174721], [2.882834, 0.066368, 14.42739], [0.027611, 3.100538, 6.177754], [0.04421, 2.982313, 14.429985], [0.062665, 2.732611, 22.678798], [1.32198, 1.610466, 24.448743], [1.307274, 1.606287, 32.52659], [1.308475, 1.60587, 40.64034], [4.2475, 1.318201, 25.031937], [4.226274, 1.290267, 33.133532], [4.227731, 1.291867, 41.248384], [4.157118, 1.230571, 0.204412], [1.669446, 4.575236, 24.456387], [1.621042, 4.525287, 32.52659], [1.620056, 4.524509, 40.640983], [4.523187, 4.245905, 25.04114], [4.540042, 4.209267, 33.133532], [4.539033, 4.211212, 41.248494], [4.582693, 4.140666, 0.208278], [0.420941, 0.091236, 26.743282], [0.424285, 0.073904, 34.859393], [0.426885, 0.074843, 42.969102], [2.506455, 2.986379, 26.74371], [2.504032, 2.992904, 34.859393], [2.503464, 2.992841, 42.971727], [1.308064, 1.607783, 29.075933], [1.307274, 1.606287, 37.192197], [1.301695, 1.613735, 45.297389], [4.227416, 1.291312, 28.476703], [4.226274, 1.290267, 36.585254], [4.223053, 1.288175, 44.697499], [1.623541, 4.528768, 29.074073], [1.621042, 4.525287, 37.192197], [1.62724, 4.533098, 45.295498], [4.544934, 4.207886, 28.467702], [4.540042, 4.209267, 36.585254], [4.544424, 4.206778, 44.696009], [5.448923, 5.972068, 22.681185], [5.423221, 5.741598, 30.801746], [5.423032, 5.74165, 38.918058], [5.425167, 5.725299, 47.01867], [3.343209, 2.825414, 30.801895], [3.343284, 2.82265, 38.918058], [3.33778, 2.812623, 47.028107], [0.01152, 5.783235, 24.723683], [0.004659, 5.826777, 32.830061], [0.004673, 5.827562, 40.94241], [2.940767, 2.916741, 24.718678], [2.923658, 2.907777, 32.830061], [2.923942, 2.908244, 40.944228], [2.905693, 2.966162, -0.018536], [0.004098, 5.825076, 28.774369], [0.004659, 5.826777, 36.888725], [0.008627, 5.83252, 44.991654], [2.925108, 2.91058, 28.771233], [2.923659, 2.907777, 36.888725], [2.922229, 2.912935, 44.998358], [2.953257, 5.701151, 26.739565], [2.956179, 5.687158, 34.859393], [2.956954, 5.687984, 42.971708], [5.813442, 2.745349, 26.742692], [5.810138, 2.768158, 34.859393], [5.811119, 2.770398, 42.971155], [2.9056, 0.126582, 22.672764], [2.891086, 0.130699, 30.799621], [2.891138, 0.128396, 38.918058], [2.901856, 0.151915, 47.023303], [0.036977, 3.046088, 30.799282], [0.03718, 3.047396, 38.918058], [0.028478, 3.076695, 47.022957]]}}, "run_times": ["r²SCAN relaxation of a strained layer in the DFT code, 4 runs (20 atoms): 53 to 183 s each on 16 vCPUs (AMD EPYC, Intel Xeon).", "r²SCAN bands and permittivity of a strained layer in the DFT code, 2 runs (20 atoms): 171 to 196 s each on 16 vCPUs (AMD EPYC, Intel Xeon).", "r²SCAN, HSE06, dielectric-dependent hybrid and spin–orbit levels of a strained layer in the DFT code, 2 runs (20 atoms): 152 to 377 s each on 16 vCPUs (AMD EPYC, Intel Xeon).", "r²SCAN relaxation of the superlattice (120 atoms): 507 s on 16 vCPUs (Intel Xeon)."]}